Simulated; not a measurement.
{"formula": "CuPO3", "space_group": "R-3", "property": "Bader charges", "method": {"name": "r²SCAN, with Bader's analysis of the density", "program": "our DFT code", "known_error": "In our tests on over 100 crystals, our DFT code's and VASP's mean charges of an element differed by 0.01 e in the median, and by about 0.3 e at most, in perchlorates, where our DFT code's match a calculation with all the electrons."}, "notes": ["Sites are numbered by element in the order of the structure's list, and are given only where an element's atoms differ by 0.05 e or more.", "A Bader charge is not an oxidation state: in a salt it's usually smaller, and in an alloy it also counts how the atoms share the space.", "Our own script averages the atoms' charges, and gives any maximum of the density on a bond between two like atoms of a non-metal or metalloid to those atoms.", "The remaining notes are on the crystal's structure and ground state.", "r²SCAN binds monovalent Cu in oxides too weakly against divalent Cu and the metal, by about 0.1 eV for each Cu atom in our test against measurement. So it makes Cu₂O unstable against CuO and Cu, though the real one is stable.", "r²SCAN puts Cu's and Ag's filled d levels too high, so such a compound's gap is typically 0.8 to 1.5 eV too narrow, and can close."], "caution": "The crystal's structure or ground state is in some doubt; see the notes after the results.", "structure": {"cell": {"a": 16.669, "c": 5.745}, "sites": [["Cu", "18f", -0.0236, 0.3872, -0.0188], ["P", "18f", 0.0514, 0.2005, -0.0112], ["O", "18f", 0.0406, 0.2406, 0.7676], ["O", "18f", 0.0423, 0.8881, 0.9282], ["O", "18f", 0.0919, 0.2614, 0.1968]], "relaxed_in": "r²SCAN", "starting_structure": "a calculated one from the Materials Project"}, "values": {"mean_charges_e": {"Cu": 0.71, "P": 3.89, "O": -1.53}, "charges_of_unlike_sites_e": {"O1": -1.49, "O2": -1.61, "O3": -1.49}, "mean_basin_volumes_Å3": {"Cu": 16.4, "P": 2.9, "O": 16.5}}, "ground_state": {"method": "r²SCAN", "program": "our DFT code", "energy_above_hull_meV_per_atom": 73, "magnetic_order": "none"}, "notes_on_the_results": {"notes": ["The basins leave out 10% of the cell, where the density is under 0.001 electrons per bohr³.", "The remaining notes are on the crystal's structure and ground state.", "The crystal's relaxation moved far from the starting structure."]}, "run_times": {"this_property": ["Our DFT code, r²SCAN single point with Bader charges (30 atoms, 112 k-points): 24 s on 16 vCPUs (AMD EPYC)."]}}